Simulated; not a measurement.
{"formula": "ZnMn3Cr8S16", "space_group": "R3m", "property": "refractive index and optical absorption", "method": {"name": "r²SCAN by independent particles, moved to HSE06's gap, without excitons, local fields, phonons or spin–orbit coupling", "program": "dft", "known_error": "We have no test on magnets, and in our tests on 54 other crystals with direct gaps over 1.2 eV, it missed the refractive index measured below the gap by 3% on average."}, "notes": ["In a magnet one shift for all transitions is crude, and those within an ion's own shell, which colour many such crystals, are missing.", "But for a few atoms, the crystal's cell is nearly 2 copies of a smaller one. The smaller cell's bands and phonon branches are folded into this one's zone, so a gap may be direct, or a state or mode lie at Γ, only by that folding.", "HSE06 can open a false gap in a magnetic chalcogenide, pnictide or intermetallic compound of V, Cr, Fe, Co or Ni that is really a metal, or make a real gap far too wide: in one of our tests three times the measured one.", "The onsets share the error of HSE06's gap. In our tests on 44 magnetic insulators of 3d metals, HSE06 missed the measured gap, mostly an edge of absorption, by 0.7 eV on average, and was usually too wide.", "The remaining notes are on the crystal's structure and ground state.", "r²SCAN can choose the wrong magnetic order, or give one to a crystal that really has none."], "caution": "The crystal's structure or ground state is in some doubt; see the notes after the results.", "structure": {"cell": {"a": 7.123, "c": 34.903}, "sites": [["Zn", "3a", 0, 0, 0], ["Mn", "3a", 0, 0, 0.125], ["Mn", "3a", 0, 0, 0.4997], ["Mn", "3a", 0, 0, 0.6249], ["Cr", "3a", 0, 0, 0.3123], ["Cr", "3a", 0, 0, 0.8121], ["Cr", "9b", 0.167, 0.833, 0.8963], ["Cr", "9b", 0.1675, 0.8325, 0.3953], ["S", "3a", 0, 0, 0.1932], ["S", "3a", 0, 0, 0.4315], ["S", "3a", 0, 0, 0.6927], ["S", "3a", 0, 0, 0.9328], ["S", "9b", 0.1518, 0.8482, 0.2692], ["S", "9b", 0.1519, 0.8481, 0.7687], ["S", "9b", 0.1798, 0.8202, 0.0222], ["S", "9b", 0.1816, 0.8184, 0.5228]], "relaxed_in": "r²SCAN", "starting_structure": "a guess, made by putting other elements into another crystal's structure, and relaxing or resizing it with learned potentials"}, "values": {"refractive_index_at_long_wavelengths": 2.78, "electronic_permittivity": 7.71, "refractive_index_at_589_nm": 3.12, "birefringence_at_long_wavelengths": 0.0, "birefringence_at_589_nm": 0.002, "abbe_number": null, "onset_of_direct_absorption_at_1_per_μm_eV": 2.39, "onset_above_band_gap_eV": 0.27, "onset_of_direct_absorption_at_10_per_μm_eV": 2.64, "direct_absorption_at_589_nm_per_μm": 0, "efficiency_of_an_ideal_solar_cell_0.5_μm_thick_by_direct_absorption_percent": 13.5}, "ground_state": {"method": "r²SCAN", "program": "dft", "energy_above_hull_meV_per_atom": 1, "magnetic_order": "ferrimagnetic", "kind_of_order_is_decided_in_this_method": false}, "notes_on_the_results": {"notes": ["Every transition is moved up by 0.88 eV, which makes the least direct gap 2.24 eV, as in HSE06. The band gap in HSE06 is 2.13 eV, and without phonons nothing is absorbed between the two.", "The transition across r²SCAN's least direct gap, at Γ, is weak: its Kane energy 2|p|²/m is 0.49 eV, as a mean over polarisations (0.54 across c and 0.38 along c). That is summed over the 3 transitions within about 0.03 eV of the lowest. The first transition at that point whose mean Kane energy is 1 eV or more lies 1.08 eV higher.", "The polarisations' onsets lie close together: their spread, from where one reaches 1 per μm to where all do, is 0.01 eV.", "Up to 9 eV, the mean ε₂, smoothed, has peaks of 8.8 at 3.7 eV and 9.2 at 5.6 eV.", "The mean index rises by 0.4436 from 656 to 486 nm, for an Abbe number of 4.8, which doesn't count, since the crystal absorbs at or near those wavelengths.", "Sunlight (AM1.5G) offers 12.0 mA/cm² above the band gap of 2.13 eV, of which a film 500 nm thick on a mirror, with no reflection at its front, absorbs 8.1 by direct transitions. With only the radiative loss of a perfect absorber with that gap, a film's efficiency would be 13.5%.", "The remaining notes are on the crystal's structure and ground state.", "The magnetic order is undecided, since the lowest states are too close to rank with confidence.", "The gap depends on the order: in r²SCAN and on the same k-points, another state, with opposed spins and no net moment, has a gap that is 0.24 eV wider.", "Without a U, the gap in r²SCAN of a compound with moments on an open d shell can be several times too narrow."]}, "run_times": {"this_property": ["HSE06 single point with band energies (28 atoms, 16 k-points, bands at 2 k-points, spin-polarised): 2.2 min on 16 vCPUs (AMD EPYC).", "r²SCAN single point with independent-particle optics, 2 runs (28 atoms, 98 k-points, spin-polarised): 1.8 min (1 k-point for the optics, 94 empty bands) and 12 min (156 empty bands) on 16 vCPUs (AMD EPYC).", "Together these used 4.4 vCPU-hours."]}}